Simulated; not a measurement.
{"property": "binding energies and charge levels of a defect pair", "host": "wurtzite GaN", "formula": "GaN", "space_group": "P6_3mc", "defect": "Al on a site of Ga next to C on a site of Ga", "symbol": "Al_Ga–C_Ga", "method": "The defects' values and the gaps are calculated by DFT, and not measured. The main ones are the hybrid HSE06's, with r²SCAN's beside them where those were obtained. The program is the DFT code, a plane-wave PAW code, at 420 eV, with one mean-value k-point in each supercell. In every functional the cell is held at r²SCAN's lattice, and the host's sites and the distances between them are r²SCAN's. At each charge r²SCAN relaxed many starts in the small cell (sites, bonds made or broken, spins and random moves), and the best of those in the main cell. HSE06 then relaxed the best few at the charges that might be stable, with further starts where a carrier might settle on one atom. Charged cells have Kumagai and Oba's correction (Phys. Rev. B 89, 195205), by our own code, with the static permittivity. Band edges are the perfect crystal's in the same functional, a hybrid's from a coarse mesh plus r²SCAN's change to a fine one, and they aren't shifted to the measured gap. As a check of the size, r²SCAN's lowest structures were relaxed again in the large cell. There is no spin–orbit coupling, dispersion term or vibrational energy. Each run's spin is collinear and fixed. Open shells with no net spin were tried only on dangling bonds in a covalent crystal, or where some moments had turned over by themselves. Holes on separate anions were mostly tried only with parallel spins, so their net spin is undecided.", "known_error": "Against 60 measured levels of pairs, most of them in Si and none a deep one in an oxide, this method's HSE06 missed by 0.09 eV on average and by at most 0.42, so close levels or spins may be in the wrong order, and 14 of the 60 came out metastable or at or beyond a band's edge. Against 18 measured binding energies HSE06 missed by 0.21 eV on average and by at most 0.74, nearly always binding too strongly. Other functionals' values weren't checked against measurements. Levels in wide-gap oxides and nitrides are probably less sure, since they move with the share of exact exchange. The large cell moved about 95% of r²SCAN's levels and bindings by 0.09 eV or less, though it tends to move a layered host's further. Searching 61 defects again, with three times the random moves, found a lower state in HSE06 for 5 of them, by 0.2 to 0.5 eV, and at 7 of 183 stable charges.", "definitions": "The two parts are nearest neighbours of their kinds of site, and an interstitial lies beside its partner or on an atom beside it. A binding energy is the separate parts' energy less the pair's, so it's positive where they attract. At a fixed charge the parts share it in the cheapest way that their counted states allow, which may leave a hole (h⁺) or an electron (e⁻) to the crystal. At a given Fermi level each has its own stable charge, and electrons come and go at that level. A neutral defect is the lowest of its neutral state and its charged ones with their carriers given to the crystal, at the band's edge or self-trapped. Each charge has the lowest sites, shape and spin that were found for it, so a level may join states on unlike sites. Levels are thermodynamic. Stable charges, structures and unlabelled values are HSE06's. A level at or just beyond an edge is of a localised state, and may lie inside the real gap, above all where HSE06's is too narrow. Another functional's values are for the same charges, from its own valence band, and may lie outside its own gap. They're left out where no such state was obtained in it, or its lowest isn't counted. A state isn't counted if a carrier has over 30% of its weight spread on the far half of the atoms, so shallow, hydrogen-like levels are missing, and such a donor or acceptor shows as charged across the gap. Nor is one in which the host breaks down at an extreme charge, by joining its anions with more holes than the parts bring or by further atoms leaving their sites, though most that have a milder charge's shape do count, as do most pairs with v_O at +2. Such states weren't searched in full. A state's energy is its cell's less the perfect cell's, with its electrons exchanged at the valence band's top and no reservoir for its atoms. Its nearest atoms are in Å from its middle. An atom's moment is the spin in its share of the cell, which can be a neighbour's dangling bond's. A small v is a vacancy.", "notes_with_values_in_HSE06_unless_they_name_another_method": [], "band_gap_eV": {"HSE06": 3.2, "r2SCAN": 2.35}, "binding_energies": {"at_fixed_charge": [{"reaction": "Al_Ga(0) + C_Ga(+2) → Al_Ga–C_Ga(+2)", "binding_eV": {"HSE06": -0.03, "r2SCAN": -0.04, "r2SCAN_in_the_large_cell": -0.08}}, {"reaction": "Al_Ga(0) + C_Ga(+1) → Al_Ga–C_Ga(+1)", "binding_eV": {"HSE06": -0.07, "r2SCAN": -0.08, "r2SCAN_in_the_large_cell": -0.07}}], "by_fermi_level_in_HSE06": [{"fermi_level": "the valence band's top", "reaction": "Al_Ga(0) + C_Ga(+2) → Al_Ga–C_Ga(+2)", "binding_eV": {"HSE06": -0.03}}, {"fermi_level": "mid-gap", "reaction": "Al_Ga(0) + C_Ga(+1) → Al_Ga–C_Ga(+1)", "binding_eV": {"HSE06": -0.07}}, {"fermi_level": "the conduction band's bottom", "reaction": "Al_Ga(0) + C_Ga(+1) → Al_Ga–C_Ga(+1)", "binding_eV": {"HSE06": -0.07}}], "between_neutral_defects_in_HSE06": {"binding_eV": {"HSE06": -0.07}, "with_their_carriers_in_the_crystal": ["C_Ga(+1)"]}, "further_apart_in_r2SCAN": {"charge": 1, "about": "Some pairings beyond nearest neighbours, on the nearest pair's kinds of site, each relaxed once at its spin, with no search. A negative energy means that it's bound more strongly.", "pairings": [{"sites_apart_Å": 4.5, "energy_above_the_nearest_pair_eV": {"r2SCAN": -0.09}}]}}, "stable_charges_in_HSE06": [2, 1], "charge_transition_levels": [{"transition": "(+2/+1)", "above_valence_band_eV": {"HSE06": 0.2, "r2SCAN": -0.24, "r2SCAN_in_the_large_cell": -0.28}, "below_conduction_band_in_HSE06_eV": 3.0}], "levels_at_or_just_beyond_an_edge_in_HSE06": [{"transition": "(+1/0)", "above_valence_band_eV": {"HSE06": 3.19, "r2SCAN": 2.48, "r2SCAN_in_the_large_cell": 2.51}, "below_conduction_band_in_HSE06_eV": 0.01}], "parts_alone": {"Al_Ga": {"stable_charges_in_HSE06": [0], "charge_transition_levels": []}, "C_Ga": {"stable_charges_in_HSE06": [2, 1], "charge_transition_levels": [{"transition": "(+2/+1)", "above_valence_band_eV": {"HSE06": 0.16, "r2SCAN": -0.27, "r2SCAN_in_the_large_cell": -0.27}, "below_conduction_band_in_HSE06_eV": 3.04}]}}, "states": [{"method": "HSE06", "charge": 3, "stable_for_fermi_levels_eV": null, "net_spin_μB": 0, "structure": "One Al lies on a 4-fold site of Ga, with 4 N at 1.87 to 1.91 Å. One C lies 0.51 Å from a 4-fold site of Ga, with 3 N at 1.41 Å. Those two atoms are 3.66 Å apart.", "energy_eV": {"HSE06": 6780.229}, "of_which_Kumagai_Oba_correction_eV": 0.855}, {"method": "HSE06", "charge": 2, "stable_for_fermi_levels_eV": [0.0, 0.2], "net_spin_μB": 1, "structure": "One Al lies on a 4-fold site of Ga, with 4 N at 1.88 to 1.89 Å. One C lies 0.53 Å from a 4-fold site of Ga, with 3 N at 1.41 Å. Those two atoms are 3.69 Å apart. Its largest moments, in μB, are 0.83 on N.", "energy_eV": {"HSE06": 6778.934}, "of_which_Kumagai_Oba_correction_eV": 0.381, "nearest_atoms": ["Al -0.82 0.47 1.59", "C 0.82 -0.47 -1.59", "N 2.04 0.23 -1.66", "N -0.40 0.23 -1.66", "N 0.82 -1.88 -1.66", "N -2.31 -0.45 0.90", "N -0.77 2.22 0.90", "N 0.78 -0.45 1.23", "N -0.78 0.45 3.47"], "next_state_found": {"method": "HSE06", "higher_by_eV": {"HSE06": 0.02}, "net_spin_μB": 1, "structure": "One Al lies on a 4-fold site of Ga, with 4 N at 1.87 to 1.99 Å. One C lies 0.60 Å from a 4-fold site of Ga, with 3 N at 1.39 to 1.41 Å. Those two atoms are 2.87 Å apart. Its largest moments, in μB, are 0.85 on N."}}, {"method": "HSE06", "charge": 1, "stable_for_fermi_levels_eV": [0.2, 3.19], "net_spin_μB": 0, "structure": "One Al lies on a 4-fold site of Ga, with 4 N at 1.88 to 2.00 Å. One C lies on a 4-fold site of Ga, with 4 N at 1.55 to 1.59 Å. Those two atoms are 3.08 Å apart.", "energy_eV": {"HSE06": 6779.134}, "of_which_Kumagai_Oba_correction_eV": 0.044, "nearest_atoms": ["Al -0.79 0.45 1.25", "C 0.79 -0.45 -1.25", "N -0.48 0.28 -1.77", "N 2.06 0.28 -1.76", "N 0.79 -1.93 -1.76", "N 0.76 -0.44 0.34", "N -2.35 -0.45 0.72", "N -0.79 2.25 0.72", "N -0.77 0.44 3.17"], "next_state_found": {"method": "HSE06", "higher_by_eV": {"HSE06": 0.25}, "net_spin_μB": 0, "structure": "One C lies 0.54 Å from a 4-fold site of Ga, with 3 N at 1.41 to 1.42 Å. One Al lies on a 4-fold site of Ga, with 4 N at 1.82 to 1.93 Å. Those two atoms are 3.65 Å apart."}}, {"method": "HSE06", "charge": 0, "stable_for_fermi_levels_eV": null, "net_spin_μB": 1, "structure": "One C lies 0.54 Å from a 4-fold site of Ga, with 3 N at 1.47 to 1.48 Å. One Al lies on a 4-fold site of Ga, with 4 N at 1.80 to 1.92 Å. Those two atoms are 3.66 Å apart. Its largest moments, in μB, are 0.61 on C.", "energy_eV": {"HSE06": 6782.325}, "of_which_Kumagai_Oba_correction_eV": 0}, {"method": "HSE06", "charge": -1, "stable_for_fermi_levels_eV": null, "net_spin_μB": 0, "structure": "One C lies 0.77 Å from a 4-fold site of Ga, with 3 N at 1.28 to 1.46 Å. One Al lies on a 4-fold site of Ga, with 4 N at 1.81 to 1.92 Å. Those two atoms are 3.86 Å apart. Of the host's other atoms, these have drawn apart: Ga–N from 1.95 to 2.77 Å.", "energy_eV": {"HSE06": 6785.94}, "of_which_Kumagai_Oba_correction_eV": 0.282}], "search": {"charges_tried": [-1, 0, 1, 2, 3], "r2SCAN_relaxations_in_the_small_cell": 295, "r2SCAN_relaxations_in_the_main_cell": 31, "HSE06_relaxations": 15}, "host_crystal": {"lattice": "relaxed in r²SCAN", "primitive_cell_Å": ["3.1830 0.0000 0.0000", "-1.5915 2.7566 0.0000", "0.0000 0.0000 5.1833"], "atoms_Å": ["Ga 0.0000 1.8377 0.0001", "Ga 1.5915 0.9189 2.5917", "N 0.0000 1.8377 1.9530", "N 1.5915 0.9189 4.5447"], "static_permittivity_in_r2SCAN_xx_yy_zz": [9.6, 9.6, 10.6], "supercells": {"small": {"atoms": 72, "nearest_image_Å": 9.9}, "main": {"atoms": 156, "nearest_image_Å": 12.6, "matrix": [[3, -1, 1], [-2, -3, 2], [1, -2, -2]], "k_point": [0.23, 0.27, 0.25]}, "large": {"atoms": 312, "nearest_image_Å": 16.4}}}, "run_times": ["search of many r²SCAN relaxations, four at a time, in the small cell, 8 runs (72 atoms): 739 to 1,942 s each on 16 vCPUs (AMD EPYC, Intel Xeon).", "r²SCAN relaxation, in the main cell, 36 runs: 49 to 238 s each on 8 vCPUs (AMD EPYC).", "HSE06 band edges, in the primitive cell (4 atoms): 11 s on 32 vCPUs (AMD EPYC).", "r²SCAN band edges, in the primitive cell, 2 runs (4 atoms): 6 to 9 s each on 32 vCPUs (AMD EPYC).", "HSE06 relaxation, in the main cell, 16 runs: 6 to 20 s each on one H100.", "r²SCAN relaxation, in the large cell: 58 s on 32 vCPUs (AMD EPYC).", "r²SCAN relaxation, in the large cell, 3 runs: 6 to 10 s each on one H100."]}